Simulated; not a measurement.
{"formula": "C2H7GdO8S", "space_group": "P-1", "property": "electric field gradients and quadrupole couplings", "method": {"name": "r²SCAN+rVV10", "program": "dft", "known_error": "In our tests on 74 crystals, none a known magnet or with a U, 83 quadrupole couplings lay typically 10% from the measured ones, but small ones can be far off, and in four salts with nearly degenerate d orbitals Fe's Mössbauer splittings were mostly 1.6 to 3 times too large."}, "notes": ["The gradients are for atoms at rest. Vzz is the tensor's principal value of largest size. A coupling is the size of eQVzz/h, for the isotope's tabulated quadrupole moment Q (Stone, IAEA, INDC(NDS)-0833, 2021). A site's number counts its element's sites in the structure's order.", "Spin–orbit coupling is left out, which can move the gradients at and beside Gd. In our tests it moved some heavy elements' by next to nothing, and Bi's in Bi₂Se₃ by over half.", "The gradient at Gd is less sure than the known error says: in our tests on three metals, Gd's was 0.4 to 1.6 times the measured one.", "The gradients are those of the magnetic state, whose order, uneven filling of the orbitals or slight distortion can give a site a gradient or an asymmetry that the structure's symmetry forbids. Where it makes a site's atoms differ, the largest is given. An NQR line leaves out the hyperfine field of that order, which would split it.", "Our tests had no ²H. Where water or a CH₃, NH₃ or NH₄ group turns, a measured coupling is an average, and can be far smaller.", "The remaining notes are on the crystal's structure and ground state.", "The gap in r²SCAN+rVV10 is typically 20 to 30% too narrow, by our tests.", "r²SCAN+rVV10 can choose the wrong magnetic order, or give one to a crystal that really has none."], "caution": "Some of these results are doubtful; see the notes after them.", "structure": {"cell": {"a": 6.693, "b": 6.812, "c": 8.557, "alpha": 111.68, "beta": 89.84, "gamma": 107.18}, "sites": [["Gd", "2i", 0.1185, 0.3524, 0.1323], ["H", "2i", 0.0724, 0.9794, 0.7109], ["H", "2i", 0.1155, 0.2038, 0.4268], ["H", "2i", 0.1759, 0.6812, 0.5069], ["H", "2i", 0.4036, 0.6842, 0.4486], ["H", "2i", 0.485, 0.1864, 0.2804], ["H", "2i", 0.4139, 1.0285, 0.8381], ["H", "2i", 0.4531, 0.9486, 0.3354], ["C", "2i", 0.2614, 0.8852, 0.1147], ["C", "2i", 0.4574, 0.0085, 0.2336], ["O", "2i", 0.0032, 0.1811, 0.3411], ["O", "2i", 0.1624, 0.5278, 0.7368], ["O", "2i", 0.1722, 0.6804, 0.0809], ["O", "2i", 0.1811, 0.9801, 0.0401], ["O", "2i", 0.21, 0.2594, 0.8457], ["O", "2i", 0.2524, 0.6254, 0.4119], ["O", "2i", 0.3166, 0.2498, 0.5743], ["O", "2i", 0.4885, 0.4487, 0.1681], ["S", "2i", 0.3005, 0.3986, 0.7473]], "relaxed_in": "r²SCAN+rVV10", "starting_structure": "a measured one from the Crystallography Open Database"}, "values": {"sites": {"Gd": {"Vzz_1e21_V_per_m2": 5.52, "asymmetry": 0.48, "isotope": "155Gd", "quadrupole_coupling_size_MHz": 170, "highest_NQR_line_MHz": 88.0}, "H1": {"Vzz_1e21_V_per_m2": 3.38, "asymmetry": 0.11, "isotope": "2H", "quadrupole_coupling_size_MHz": 0.234, "highest_NQR_line_MHz": 0.181}, "H2": {"Vzz_1e21_V_per_m2": 3.12, "asymmetry": 0.1, "isotope": "2H", "quadrupole_coupling_size_MHz": 0.216, "highest_NQR_line_MHz": 0.167}, "H3": {"Vzz_1e21_V_per_m2": 3.65, "asymmetry": 0.14, "isotope": "2H", "quadrupole_coupling_size_MHz": 0.253, "highest_NQR_line_MHz": 0.198}, "H4": {"Vzz_1e21_V_per_m2": 3.58, "asymmetry": 0.14, "isotope": "2H", "quadrupole_coupling_size_MHz": 0.247, "highest_NQR_line_MHz": 0.194}, "H5": {"Vzz_1e21_V_per_m2": 2.86, "asymmetry": 0.05, "isotope": "2H", "quadrupole_coupling_size_MHz": 0.197, "highest_NQR_line_MHz": 0.151}, "H6": {"Vzz_1e21_V_per_m2": 2.71, "asymmetry": 0.04, "isotope": "2H", "quadrupole_coupling_size_MHz": 0.187, "highest_NQR_line_MHz": 0.143}, "H7": {"Vzz_1e21_V_per_m2": 2.82, "asymmetry": 0.05, "isotope": "2H", "quadrupole_coupling_size_MHz": 0.195, "highest_NQR_line_MHz": 0.149}, "C1": {"Vzz_1e21_V_per_m2": 4.36, "asymmetry": 0.59}, "C2": {"Vzz_1e21_V_per_m2": 1.11, "asymmetry": 0.33}, "O1": {"Vzz_1e21_V_per_m2": -11.9, "asymmetry": 0.88, "Vzz_axis": "at 87° to the line to its nearest atom, an H", "isotope": "17O", "quadrupole_coupling_size_MHz": 7.39, "highest_NQR_line_MHz": 1.99}, "O2": {"Vzz_1e21_V_per_m2": 13.8, "asymmetry": 0.07, "Vzz_axis": "towards a neighbouring S", "isotope": "17O", "quadrupole_coupling_size_MHz": 8.53, "highest_NQR_line_MHz": 2.56}, "O3": {"Vzz_1e21_V_per_m2": -10.9, "asymmetry": 0.9, "Vzz_axis": "at 90° to its shortest bond (to C)", "isotope": "17O", "quadrupole_coupling_size_MHz": 6.72, "highest_NQR_line_MHz": 1.81}, "O4": {"Vzz_1e21_V_per_m2": -10.8, "asymmetry": 0.87, "Vzz_axis": "at 89° to its shortest bond (to C)", "isotope": "17O", "quadrupole_coupling_size_MHz": 6.68, "highest_NQR_line_MHz": 1.81}, "O5": {"Vzz_1e21_V_per_m2": 13.7, "asymmetry": 0.24, "Vzz_axis": "towards a neighbouring S", "isotope": "17O", "quadrupole_coupling_size_MHz": 8.51, "highest_NQR_line_MHz": 2.52}, "O6": {"Vzz_1e21_V_per_m2": -14.4, "asymmetry": 0.73, "Vzz_axis": "at 89° to the line to its nearest atom, an H", "isotope": "17O", "quadrupole_coupling_size_MHz": 8.9, "highest_NQR_line_MHz": 2.46}, "O7": {"Vzz_1e21_V_per_m2": 13.1, "asymmetry": 0.15, "Vzz_axis": "towards a neighbouring S", "isotope": "17O", "quadrupole_coupling_size_MHz": 8.14, "highest_NQR_line_MHz": 2.43}, "O8": {"Vzz_1e21_V_per_m2": 13.9, "asymmetry": 0.02, "Vzz_axis": "towards a neighbouring S", "isotope": "17O", "quadrupole_coupling_size_MHz": 8.59, "highest_NQR_line_MHz": 2.58}, "S": {"Vzz_1e21_V_per_m2": -1.02, "asymmetry": 0.91, "isotope": "33S", "quadrupole_coupling_size_MHz": 1.71, "highest_NQR_line_MHz": 0.964}}}, "ground_state": {"method": "r²SCAN+rVV10", "program": "dft", "energy_above_hull_meV_per_atom": 31, "magnetic_order": "ferromagnetic", "kind_of_order_is_decided_in_this_method": false}, "notes_on_the_results": {"notes": ["By Löwdin's projections, O2's p orbital along the axis of Vzz holds 1.44 electrons, and the two across it 1.79 each on average; O6's p orbital along the axis of Vzz holds 1.94 electrons, and the two across it 1.56 each on average; O8's p orbital along the axis of Vzz holds 1.44 electrons, and the two across it 1.79 each on average. These counts move charge from anions to cations, so they compare only between sites with like neighbours, and to about 0.03 electron. In our tests such counts followed large changes of a gradient, but not always those of about 10%.", "Where the asymmetry is near 1, Vzz's sign and axis say little.", "The remaining notes are on the crystal's structure and ground state.", "The magnetic order is undecided, since the lowest states are too close to rank with confidence."]}, "run_times": {"this_property": ["r²SCAN+rVV10 single point with electric field gradients (38 atoms, 120 k-points, spin-polarised): 1.8 min on 16 vCPUs (AMD EPYC).", "r²SCAN+rVV10 single point (38 atoms, 120 k-points, spin-polarised): 1.7 min on 16 vCPUs (AMD EPYC).", "Together these used 56 vCPU-minutes."]}}